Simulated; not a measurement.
{"formula": "MgAgSb", "space_group": "F-43m", "property": "band gap", "method": {"name": "HSE06, without phonons or spin–orbit coupling, but for the values that name the coupling", "program": "dft", "known_error": "In our tests HSE06 closed several narrow gaps, of up to 0.3 eV, and an optical one of 0.75 eV. A zero can also be false where the real crystal has a lower symmetry."}, "caution": "The crystal's structure or ground state is in some doubt; see the notes after the results.", "values": {"band_gap_eV": 0.0, "band_gap_with_spin_orbit_eV": 0.0}, "measured": ["Measured on MgAgSb (I-4c2): band gap 0.16 eV (estimate from experiment)."], "structure": {"cell": {"a": 6.484}, "sites": [["Mg", "4a", 0, 0, 0], ["Ag", "4c", 0.25, 0.25, 0.25], ["Sb", "4b", 0.5, 0.5, 0.5]], "relaxed_in": "r²SCAN+rVV10", "starting_structure": "a measured one from the Crystallography Open Database"}, "ground_state": {"method": "r²SCAN+rVV10", "program": "dft", "energy_above_hull_meV_per_atom": 20, "band_gap_eV": 0.0, "band_gap_with_spin_orbit_eV": 0.0, "magnetic_order": "none"}, "notes_on_the_results": {"notes": ["When HSE06 is made self-consistent with spin–orbit coupling, there is still no gap.", "The remaining notes are on the crystal's structure and ground state.", "Its volume ends 9% smaller than in the measured structure from which it began, which is beyond the usual error."]}, "run_times": {"this_property": ["HSE06 single point with band energies (3 atoms, 6×6×6 k-mesh, bands at 1 k-point): 7 s on 16 vCPUs (AMD EPYC).", "r²SCAN+SOC single point with band energies (3 atoms, 7×7×7 k-mesh, with a search for the band edges over many further k-points): 8 s on 4 vCPUs (AMD EPYC).", "HSE06+SOC single point (3 atoms, 6×6×6 k-mesh): 27 s on 16 vCPUs (AMD EPYC).", "r²SCAN single point, 2 runs (3 atoms): 4 s (5×5×5 k-mesh) and 8 s (15×15×15 k-mesh) on 4 vCPUs (AMD EPYC).", "r²SCAN single point with band energies, 3 runs (3 atoms, 9×9×9 k-mesh): from 7 s (bands at 12 k-points) to 11 s (bands at 332 k-points) on 4 vCPUs (AMD EPYC), summing to 28 s.", "Together these used 12 vCPU-minutes."]}}